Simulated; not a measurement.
{"material": "P6₃/mcm Ta₅N₆(0001) on Fm-3m Ca(111)", "family": "joints between two conductors", "design": {"substrate": "Ca", "film": "Ta5N6", "fit": 1}, "method": "One abrupt interface between two stoichiometric slabs in vacuum, at 0 K, with the film strained to the substrate. Indices are on the axes of each space group's standard setting. Each crystal was relaxed beforehand in r²SCAN+rVV10 in VASP. The learned potential PET-MAD ranked its faces and endings, and with D3 chose the arrangement, and but for magnetic metals and some other magnets set the film's thinning and inner displacements and each slab's far face, which DFT holds as they are. r²SCAN+rVV10 in our DFT code (PAW, 480 eV, dipole correction) relaxed up to 6 Å on each side of the interface, and the same atoms of each slab alone, for up to three pairs of endings. The values are those of the pair with the highest work of separation less the cost of its two cuts, which is the potential's less what the bare slabs gain in DFT.", "check_against_measurements": {"summary": "The works were compared with published values for 30 pairs. The 6 pairs of solid elements, whose values rest on estimated surface energies, were 0.27 J/m² off (root mean square), but the 24 of a metal on a carbide, nitride or boride, mostly measured as liquid drops and then raised by 28% (the median by which the solid metals' calculated surface energies exceed their liquids' measured surface tensions), were 1.3 J/m² too high on average, and their differences hardly beat predicting none (1.15 against 1.26 J/m²). The work functions of 41 faces, nearly all of elements, were 0.31 eV off, and 0.11 eV too low on average. Works between other compounds, and the distance, are unchecked. About a fifth of the library was added after this comparison: most of its magnets, ordered alloys and semimetals, every crystal of over 24 atoms, and those with Pr, Nd or a noble gas.", "properties": {"work of separation": {"bar": "missed, with an error in a change of 1.18 J/m², against a bar of 0.45 and 1.44 for predicting no change", "least_change_taken_as_resolved": "1.45 J/m²"}, "contact potential": {"bar": "missed, with an error in a change of 0.41 eV, against a bar of 0.30 and 0.82 for predicting no change", "least_change_taken_as_resolved": "0.45 eV"}}}, "warnings": ["Nothing tests how far the two crystals would react in time, or whether this interface could be grown. Other faces, endings or oxygen contents can give very different values."], "caution": "Some of these results are doubtful; see the notes after them.", "substrate": {"formula": "Ca", "space_group": "Fm-3m", "lattice_lengths_A": [5.555, 5.555, 5.555], "face": "(111)", "cells_in_the_ending": 1, "outer_planes_before_relaxing": "Ca, Ca at 3.2 Å", "bare_work_function_eV": 3.13}, "film": {"formula": "Ta5N6", "space_group": "P6_3/mcm", "lattice_lengths_A": [5.175, 5.175, 10.404], "face": "(0001)", "cells_in_the_ending": 1, "outer_planes_before_relaxing": "Ta, N₃ at 1.3 Å, Ta₃ at 2.6 Å (the cut goes through a plane of Ta₂, and leaves it partly filled, with Ta)", "on_the_relaxed_bare_face": "each element's outermost atom lies at a depth of 0.0 Å for Ta and 0.9 Å for N", "note": "The lattice lengths are the unstrained crystal's, and the bare levels the strained film's.", "bare_work_function_eV": 3.97}, "fit": "4 cells of Ta₅N₆(0001) on 7 of Ca(111), with [11-20] along [2-31], in 93.5 Å² and 160 atoms; the film is strained by +0.4% and +0.4% in the plane and −0.3% along its normal", "values": {"work_of_separation_J_per_m2": 2.31, "shortest_distance_across_A": 2.33, "contact_potential_eV": 0.84}, "standard_errors": {}, "definitions": {"work_of_separation_J_per_m2": "The energy to part the interface into two relaxed slabs, with the film still strained.", "shortest_distance_across_A": "The shortest distance between an atom of the substrate and one of the film.", "contact_potential_eV": "The film's work function less the substrate's, on the bare faces that join."}, "search": ["the learned potential PET-MAD, with D3's dispersion, relaxed 32 placings, and has a work of separation of 2.54 J/m² for this one", "Ta₅N₆ ends, before relaxing and in one cell of its face, in Ta, N₃ at 1.3 Å, Ta₃ at 2.6 Å (the cut goes through a plane of Ta₂, and leaves it partly filled, with Ta)"], "other_endings": [], "bonding": "shortest distance across 2.33 Å (N–Ca, the film's atom first); contacts within 1.17 times their covalent radii and 0.7 Å of both atoms' shortest: N–Ca 22.5 per nm² at 2.33–2.57 Å, Ta–Ca 17.1 per nm² at 2.95–3.53 Å", "structure": {"cell_A": [[-1.964, 10.205, 0.0], [-7.856, -6.803, 0.0], [0.0, 0.0, 38.4]], "symbols": "Ca Ca Ca Ca Ca Ca Ca Ca Ca Ca Ca Ca Ca Ca Ca Ca Ca Ca Ca Ca Ca Ca Ca Ca Ca Ca Ca Ca Ta N N N Ta Ta Ta N N N Ta Ta N N N Ta Ta Ta N N N Ta Ta N N N Ta Ta Ta N N N Ta Ta N N N Ta Ta Ta N N N Ta Ta N N N Ta Ta Ta N N N Ta Ta N N N Ta Ta Ta N N N Ta Ta N N N Ta Ta Ta N N N Ta Ta N N N Ta Ta Ta N N N Ta Ta N N N Ta Ta Ta N N N Ta Ta N N N Ta Ta Ta N N N Ta Ta N N N Ta Ta Ta N N N Ta Ta N N N Ta Ta Ta N N N Ta", "substrate_atoms": 28, "positions_from_the_learned_potential_A": [[-7.86, 0.01, 6.72], [-3.93, -2.27, 9.86], [-5.9, -1.18, 13.08], [-4.16, -3.17, 15.91], [-7.86, -6.79, 6.72], [-5.89, 1.14, 9.86], [-7.98, 1.83, 13.24], [-5.08, 1.28, 15.9], [-5.89, 3.41, 6.72], [-1.96, 1.14, 9.86], [-3.99, 2.42, 12.91], [-2.01, 2.23, 15.94], [-5.89, -3.39, 6.72], [-3.93, 4.54, 9.86], [-5.72, 5.58, 12.9], [-6.86, 3.91, 15.94], [-1.97, 3.41, 6.72], [-7.85, 4.54, 9.86], [-7.48, -4.49, 13.24], [-1.98, 10.13, 16.02], [-3.93, 6.82, 6.72], [-7.85, -2.27, 9.86], [-2.1, 5.48, 12.91], [-8.47, -1.74, 15.91], [-3.93, 0.01, 6.72], [-1.96, 7.94, 9.86], [-2.26, -0.89, 13.24], [-2.97, 7.27, 15.94], [-2.96, -0.64, 31.68], [-3.64, 2.81, 30.78], [-4.54, -0.09, 30.78], [-1.69, 0.44, 30.78], [-5.31, 3.3, 29.43], [-3.24, 8.96, 29.43], [-3.29, 1.12, 29.43], [-1.67, 0.47, 28.11], [-3.64, 2.78, 28.11], [-4.57, -0.07, 28.11], [-4.93, 1.63, 26.87], [-2.97, -0.64, 26.85], [-6.25, 0.53, 25.58], [-5.22, 3.31, 25.58], [-3.32, 1.03, 25.58], [-3.57, 2.74, 24.25], [-1.66, 0.54, 24.25], [-4.64, -0.11, 24.25], [-5.22, 3.31, 22.91], [-3.32, 1.03, 22.91], [-6.25, 0.53, 22.91], [-2.96, -0.64, 21.66], [-4.94, 1.63, 21.63], [-3.66, 2.79, 20.35], [-4.56, -0.05, 20.39], [-1.66, 0.46, 20.38], [-5.29, 3.32, 19.01], [-3.26, 8.96, 19.05], [-3.28, 1.11, 19.05], [-1.67, 0.49, 17.69], [-3.66, 2.78, 17.62], [-4.59, -0.09, 17.74], [-2.97, -0.62, 16.75], [-7.87, 1.06, 31.68], [-6.59, -5.69, 30.78], [-9.45, 1.61, 30.78], [-6.6, 2.14, 30.78], [-0.4, 1.6, 29.43], [-6.19, 0.46, 29.43], [-8.2, 2.82, 29.43], [-6.58, 2.17, 28.11], [-8.55, 4.48, 28.11], [-1.63, 8.43, 28.11], [-1.98, 10.13, 26.87], [-7.88, 1.06, 26.85], [-3.3, 9.04, 25.58], [-8.16, -5.19, 25.58], [-8.23, 2.73, 25.58], [-8.48, 4.44, 24.25], [-6.57, 2.24, 24.25], [-1.7, 8.4, 24.25], [-8.16, -5.19, 22.91], [-8.23, 2.73, 22.91], [-3.3, 9.04, 22.91], [-7.87, 1.06, 21.66], [-1.99, 10.13, 21.63], [-8.56, 4.48, 20.38], [-9.48, 1.64, 20.38], [-6.57, 2.17, 20.37], [-0.39, 1.62, 19.05], [-6.2, 0.46, 19.06], [-8.19, 2.8, 19.05], [-6.56, 2.17, 17.68], [-8.53, 4.48, 17.7], [-1.64, 8.42, 17.69], [-7.88, 1.05, 16.75], [-6.89, -4.04, 31.68], [-7.57, -0.59, 30.78], [-8.47, -3.49, 30.78], [-5.62, -2.96, 30.78], [-1.38, 6.7, 29.43], [-7.17, 5.56, 29.43], [-7.22, -2.28, 29.43], [-5.6, -2.93, 28.11], [-7.57, -0.62, 28.11], [-0.65, 3.33, 28.11], [-1.0, 5.03, 26.87], [-6.89, -4.04, 26.85], [-2.32, 3.94, 25.58], [-9.15, -0.09, 25.58], [-7.25, -2.37, 25.58], [-7.5, -0.66, 24.25], [-5.59, -2.86, 24.25], [-0.71, 3.29, 24.25], [-9.15, -0.09, 22.91], [-7.25, -2.37, 22.91], [-2.32, 3.93, 22.91], [-6.89, -4.05, 21.66], [-1.01, 5.02, 21.63], [-7.58, -0.62, 20.39], [-0.65, 3.34, 20.37], [-5.59, -2.95, 20.39], [-1.38, 6.71, 19.05], [-7.18, 5.56, 19.05], [-7.21, -2.3, 19.06], [-5.6, -2.91, 17.74], [-7.54, -0.62, 17.74], [-0.65, 3.34, 17.68], [-6.87, -4.04, 16.75], [-3.95, 4.46, 31.68], [-2.66, -2.29, 30.78], [-5.53, 5.01, 30.78], [-2.67, 5.55, 30.78], [-4.33, -1.8, 29.43], [-2.26, 3.86, 29.43], [-4.27, 6.22, 29.43], [-2.65, 5.57, 28.11], [-4.62, 7.89, 28.11], [-5.56, 5.03, 28.11], [-5.91, 6.73, 26.87], [-3.95, 4.46, 26.85], [-7.23, 5.64, 25.58], [-4.24, -1.79, 25.58], [-4.31, 6.13, 25.58], [-4.55, 7.84, 24.25], [-2.65, 5.65, 24.25], [-5.62, 4.99, 24.25], [-4.24, -1.79, 22.91], [-4.31, 6.13, 22.91], [-7.23, 5.63, 22.91], [-3.95, 4.46, 21.64], [-5.9, 6.73, 21.63], [-4.62, 7.88, 20.37], [-5.54, 5.04, 20.35], [-2.65, 5.55, 20.35], [-4.32, -1.79, 19.06], [-2.28, 3.87, 19.01], [-4.26, 6.2, 19.0], [-2.63, 5.56, 17.62], [-4.62, 7.88, 17.68], [-5.55, 5.06, 17.62], [-3.95, 4.47, 16.64]], "relaxed_positions_A": [[-7.86, 0.01, 6.72], [-3.93, -2.27, 9.86], [-5.92, -1.18, 13.47], [-4.07, -3.26, 15.95], [-7.86, -6.79, 6.72], [-5.89, 1.14, 9.86], [-7.96, 1.84, 13.24], [-5.04, 1.42, 15.94], [-5.89, 3.41, 6.72], [-1.96, 1.14, 9.86], [-3.97, 2.45, 12.93], [-2.01, 2.23, 15.9], [-5.89, -3.39, 6.72], [-3.93, 4.54, 9.86], [-5.75, 5.59, 12.91], [-6.86, 3.92, 15.89], [-1.97, 3.41, 6.72], [-7.85, 4.54, 9.86], [-7.48, -4.47, 13.25], [-1.99, 10.15, 15.98], [-3.93, 6.82, 6.72], [-7.85, -2.27, 9.86], [-2.1, 5.55, 12.9], [-8.62, -1.76, 15.94], [-3.93, 0.01, 6.72], [-1.96, 7.94, 9.86], [-2.29, -0.87, 13.25], [-2.97, 7.28, 15.9], [-2.96, -0.63, 31.61], [-3.64, 2.83, 30.71], [-4.54, -0.08, 30.71], [-1.69, 0.46, 30.71], [-5.31, 3.31, 29.36], [-3.24, 8.97, 29.36], [-3.29, 1.13, 29.36], [-1.67, 0.48, 28.04], [-3.64, 2.8, 28.04], [-4.58, -0.06, 28.04], [-4.93, 1.64, 26.8], [-2.97, -0.63, 26.78], [-6.25, 0.55, 25.51], [-5.22, 3.33, 25.51], [-3.32, 1.04, 25.51], [-3.57, 2.75, 24.17], [-1.67, 0.55, 24.17], [-4.64, -0.1, 24.17], [-5.22, 3.33, 22.84], [-3.33, 1.04, 22.84], [-6.25, 0.54, 22.84], [-2.97, -0.64, 21.58], [-4.93, 1.64, 21.6], [-3.65, 2.79, 20.31], [-4.57, -0.04, 20.34], [-1.65, 0.47, 20.33], [-5.29, 3.33, 18.98], [-3.26, 8.98, 18.99], [-3.27, 1.11, 19.0], [-1.66, 0.49, 17.66], [-3.64, 2.77, 17.62], [-4.6, -0.06, 17.69], [-3.0, -0.61, 16.68], [-7.87, 1.07, 31.61], [-6.59, -5.68, 30.71], [-9.45, 1.63, 30.71], [-6.6, 2.16, 30.71], [-0.4, 1.61, 29.36], [-6.19, 0.47, 29.36], [-8.2, 2.83, 29.36], [-6.58, 2.18, 28.04], [-8.55, 4.5, 28.04], [-1.63, 8.44, 28.04], [-1.98, 10.14, 26.8], [-7.88, 1.07, 26.78], [-3.3, 9.05, 25.51], [-8.17, -5.18, 25.51], [-8.23, 2.74, 25.51], [-8.48, 4.46, 24.17], [-6.58, 2.26, 24.17], [-1.7, 8.41, 24.17], [-8.16, -5.18, 22.84], [-8.24, 2.74, 22.84], [-3.3, 9.05, 22.84], [-7.88, 1.07, 21.58], [-1.98, 10.15, 21.6], [-8.56, 4.49, 20.33], [-9.48, 1.66, 20.33], [-6.57, 2.17, 20.33], [-0.38, 1.63, 18.99], [-6.2, 0.47, 19.01], [-8.19, 2.81, 18.99], [-6.56, 2.18, 17.65], [-8.53, 4.48, 17.65], [-1.65, 8.44, 17.65], [-7.87, 1.04, 16.68], [-6.89, -4.03, 31.61], [-7.57, -0.58, 30.71], [-8.47, -3.48, 30.71], [-5.62, -2.95, 30.71], [-1.39, 6.71, 29.36], [-7.17, 5.57, 29.36], [-7.22, -2.27, 29.36], [-5.6, -2.92, 28.04], [-7.57, -0.61, 28.04], [-0.65, 3.34, 28.04], [-1.0, 5.04, 26.8], [-6.89, -4.03, 26.78], [-2.32, 3.95, 25.51], [-9.15, -0.08, 25.51], [-7.25, -2.36, 25.51], [-7.5, -0.65, 24.17], [-5.59, -2.85, 24.17], [-0.71, 3.31, 24.17], [-9.15, -0.08, 22.84], [-7.25, -2.36, 22.84], [-2.32, 3.95, 22.84], [-6.9, -4.04, 21.58], [-1.01, 5.04, 21.6], [-7.58, -0.61, 20.34], [-0.65, 3.35, 20.33], [-5.58, -2.94, 20.34], [-1.37, 6.73, 19.0], [-7.19, 5.57, 19.0], [-7.21, -2.29, 19.01], [-5.58, -2.9, 17.69], [-7.55, -0.63, 17.69], [-0.66, 3.35, 17.65], [-6.87, -4.01, 16.68], [-3.95, 4.47, 31.61], [-2.66, -2.28, 30.71], [-5.53, 5.03, 30.71], [-2.67, 5.56, 30.71], [-4.33, -1.79, 29.36], [-2.26, 3.87, 29.36], [-4.27, 6.23, 29.36], [-2.65, 5.58, 28.04], [-4.62, 7.9, 28.04], [-5.56, 5.04, 28.04], [-5.91, 6.74, 26.8], [-3.95, 4.47, 26.78], [-7.23, 5.65, 25.51], [-4.24, -1.78, 25.51], [-4.31, 6.15, 25.51], [-4.56, 7.86, 24.17], [-2.65, 5.66, 24.17], [-5.62, 5.01, 24.17], [-4.24, -1.78, 22.84], [-4.31, 6.15, 22.84], [-7.23, 5.65, 22.84], [-3.96, 4.46, 21.57], [-5.91, 6.74, 21.6], [-4.62, 7.89, 20.33], [-5.54, 5.06, 20.32], [-2.64, 5.56, 20.32], [-4.32, -1.78, 19.01], [-2.28, 3.87, 18.98], [-4.26, 6.21, 18.98], [-2.63, 5.59, 17.62], [-4.62, 7.88, 17.65], [-5.57, 5.06, 17.62], [-3.95, 4.47, 16.61]], "largest_force_eV_per_A": 0.028}, "notes_on_the_results": {"warnings": ["The joined cell has rearranged, moving an atom of Ca in Ca by 3.2 Å, and another search could end elsewhere.", "In the joined cell, through much of the slab of Ca, some distances between neighbours have changed by about 0.4 Å beyond any strain, so it may no longer have the structure that is named."]}, "run_times": ["structure search with the learned potential PET-MAD and D3 (160 atoms): 410 s on 16 vCPUs (AMD EPYC).", "r²SCAN+rVV10 relaxation of a slab in our DFT code, 3 runs (28 to 160 atoms): 42 to 2,019 s each on 16 vCPUs (AMD EPYC).", "r²SCAN+rVV10 single point of a slab in our DFT code, 3 runs (28 to 160 atoms): 63 to 1,695 s each on 16 vCPUs (AMD EPYC)."]}